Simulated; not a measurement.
{"formula": "Y3Rh2Ge4", "space_group": "C2/m", "property": "plasma frequency and Fermi velocity", "method": {"name": "r²SCAN", "program": "The DFT code and BoltzTraP2 26.3.1", "known_error": "In our tests on 28 metals, its plasma frequencies missed the measured ones by 13% in the median and were mostly too high, most of all in the magnets Fe and FeSn, at 1.7 and 2.6 times the measured."}, "notes": ["BoltzTraP2 interpolated the bands from 2664 irreducible k-points. The sums over the Fermi surface are at 300 K, without spin–orbit coupling. The plasma frequency is Drude's, unscreened. All electrons are taken to have one mean free path λ, which isn't calculated. Correlations that make electrons heavier are left out."], "structure": {"cell": {"a": 10.812, "b": 4.249, "c": 8.181, "beta": 109.02}, "sites": [["Y", "2a", 0, 0, 0], ["Y", "4i", 0.3752, 0, 0.3046], ["Rh", "4i", 0.3113, 0, 0.6329], ["Ge", "4i", 0.0895, 0, 0.3991], ["Ge", "4i", 0.29, 0, 0.926]], "relaxed_in": "r²SCAN", "starting_structure": "a calculated one from the Alexandria database"}, "values": {"plasma_frequency_eV": 2.81, "rms_fermi_velocity_1e5_m_per_s": 3.33, "resistivity_times_mean_free_path_1e-16_ohm_m2": 23.8, "lowest_plasma_frequency_eV": 2.07, "highest_plasma_frequency_eV": 3.27, "resistivity_times_mean_free_path_along_best_axis_1e-16_ohm_m2": 19.1, "resistivity_times_mean_free_path_along_worst_axis_1e-16_ohm_m2": 37.8}, "ground_state": {"method": "r²SCAN", "program": "dft", "energy_above_hull_meV_per_atom": 11, "magnetic_order": "none"}, "notes_on_the_results": {"notes": ["The plasma frequency is 3.27 eV along b, 2.95 at 8° from [10−1] and 2.07 at 22° from the normal to the ab plane, with a root mean square of 2.81. On their own k-mesh, these sums have 0.54 states per eV and atom at the Fermi level.", "The resistivity times λ is 19.1 × 10⁻¹⁶ Ω m² along b, 21.1 at 19° from a and 37.8 at 19° from the normal to the ab plane, with a harmonic mean of 23.8."]}, "run_times": {"this_property": ["r²SCAN single point with band energies, 8 runs (9 atoms, 288 k-points): from 11 s (bands at 134 k-points) to 29 s (bands at 1,332 k-points) on 16 vCPUs (AMD EPYC), summing to 2.6 min.", "BoltzTraP2, band interpolation and Boltzmann transport, 4 runs (9 atoms): from 3 s (5 bands, 134 irreducible k-points) to 42 s (6 bands, 2,664 irreducible k-points) on 4 vCPUs (AMD EPYC), summing to 56 s.", "Together these used 46 vCPU-minutes."]}}